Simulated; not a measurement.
{"subject": "Diffusion of one W adatom on Cu(110) under 1.5% of biaxial tension", "series": ["Adatoms on Cu(110) under 1.5% of biaxial tension, in which the adatom changes", "W adatoms on Cu(110), under strain, in which the biaxial strain changes"], "substrate": "The cell has Cu₈₄ and one adatom, in 10.22 × 10.84 Å at 90°, and is 23.1 Å high. It was cut from the fcc crystal (a = 3.561 Å in r²SCAN+rVV10), with close-packed rows along x, and its lowest 36 atoms are held. The clean slab was relaxed in each semilocal method, also from one random shake, which found nothing lower by over 0.02 eV. No other reconstruction was tried, whatever the real face does.", "method": {"r²SCAN+rVV10": "Plane-wave PAW in the DFT code, with a cutoff of 450 eV (the middle of a smooth one), 3 × 3 k-points centred on Γ, Gaussian smearing of 0.15 eV extrapolated to zero, and a dipole correction. Spin is collinear, with a free moment. Each site and saddle is converged to 0.03 eV/Å on DFT's own forces, and each saddle's DFT curvature along its path is negative or nearly zero, unless a doubt says otherwise. Forces had an SCF tolerance of 1e-6 eV an atom, which is looser than the default. Each energy had the default, and the program's search for lower electronic states.", "PBEsol": "Converged in the same way at its own lattice constant (+0.1%), with a cutoff of 420 eV. Its points began at r²SCAN+rVV10's, and it had no search of its own for other sites or paths.", "RPBE": "Converged in the same way at its own lattice constant (+3.2%), with a cutoff of 420 eV. Its points began at r²SCAN+rVV10's, and it had no search of its own for other sites or paths.", "search": "The learned potential PET-MAD-S v1.6.0 and then PET-OMat-S v1.0.0, corrected to this case's 19 r²SCAN+rVV10 points, proposed the structures. From 7 unlike places it found 1 site and traced 4 paths between sites, and 3 exchanges with one surface atom, of which DFT followed the lowest if it came within about 0.6 eV of the hops. Every energy here is DFT's, but which sites a saddle joins, and the stability of each point in other directions, rest on that corrected potential.", "left_out": "The energies have no zero-point or thermal part, and no spin–orbit coupling. The cell is neutral, and the surface has no defects but those named."}, "known_errors": ["No measurement on a strained, capped, alloyed or partly covered metal was compared. Against 87 measured barriers on flat faces, mostly of metals, r²SCAN+rVV10's median error is 26% (0.08 eV), more often too high than too low, which misses our mark of 20%. Between cases that share an adatom or a substrate and differ by over 0.1 eV, it has the right order in 169 of 186 pairs, with a mean error of 47% of the mean difference. The measurements have errors too, and those of different laboratories sometimes differ severalfold. On the 67 that all three have, the median errors are 25% in r²SCAN+rVV10, 26% in PBEsol and 19% in RPBE.", "Against 26 measured adsorption energies of metal atoms, nearly all on metals, r²SCAN+rVV10's median error is 26% (0.53 eV; always guessing the measured median gives 15%), and it binds too strongly in 21. That misses our mark of 10%.", "A harder search from other starts, begun on another potential, was made for 24 random cases of this sort. It changed none of 31 barriers by over 0.03 eV, and 2 more had a value in only one of the searches. Rearranged structures are only met by chance, and it met one over 0.1 eV below the usual search's lowest in 1 of those cases. In one its lowest site was 1.6 eV (20%) higher.", "In 15 random cases on flat metals, two more layers with a finer k-mesh and more vacuum changed barriers by a mean of 0.01 eV (2% of their mean size) and at most 0.03 eV, and adsorption energies by a mean of 0.04 eV (1% or less of their mean size) and at most 0.14 eV. In 1 case the larger cell gave no barrier. In one more the two cells' lowest sites were unlike structures, 2.8 eV apart.", "In 11 random cases on flat metals, a wider cell changed barriers by a mean of 0.01 eV (3% of their mean size) and at most 0.07 eV, and adsorption energies by a mean of 0.04 eV (1% of their mean size) and at most 0.11 eV. In one more the two cells' lowest sites were unlike structures, 1.1 eV apart."], "meanings": "An adsorption energy is from the clean slab and the free atom, and is negative where the atom binds. A barrier for hopping is the highest saddle on the lowest route that was found from the adatom's lowest site to a copy of it, less that site's energy. A structure counts as rearranged, and not as a site, if an atom of the slab has left its place, or if the adatom lies over 2 Å below where it would touch the slab from above (by covalent radii). In an exchange the adatom takes a surface atom's place, and that atom becomes the adatom. Its barrier also counts from the lowest site.", "doubts": ["Some of these results are doubtful; see the notes after them."], "energies_eV": {"barrier for hopping, in any other direction": {"r²SCAN+rVV10": 1.738, "PBEsol": 2.136, "RPBE": 1.62}, "barrier for exchange with a surface atom": {"r²SCAN+rVV10": 0.125, "PBEsol": 0.12, "RPBE": 0.088}, "adsorption energy": {"r²SCAN+rVV10": -4.091, "PBEsol": -4.853, "RPBE": -3.536}, "energy after an exchange, from the adatom's lowest site": {"r²SCAN+rVV10": -0.91}, "adsorption energy in the rearranged structure": {"r²SCAN+rVV10": -5.001}}, "not_found": ["The barrier for hopping in the easiest direction isn't given in r²SCAN+rVV10, PBEsol and RPBE, as r²SCAN+rVV10's lowest route runs below the site from which it starts, by 0.13 eV on the corrected potential, so the atom may be trapped on the way. That route's top lies 0.12, 0.12 and 0.09 eV above the site."], "agreement_between_methods": ["The adsorption energy spans 1.317 eV among these 3 methods, or 32% of their mean size.", "They agree on the sign of each energy that more than one of them gives."], "rates_per_second": {"about": "At 25, 100, 250 and 400 °C, for crossing one copy of that saddle from the site that its barrier counts from, by transition-state theory with no tunnelling or recrossing. Every method takes r²SCAN+rVV10's prefactors, which treat the adatom alone, on a held slab, as a quantum harmonic oscillator. The prefactors haven't been checked against measurements, and an error of 0.1 eV in a barrier changes a rate 49-fold at 25 °C and 5.6-fold at 400 °C.", "hopping, in any other direction": {"prefactor": "2.9e12, 2.9e12, 2.9e12, 2.9e12 (from vibrations of 1.8, 3.2 and 3.3 THz at the site, and 2.1 and 3.1 THz across the saddle)", "r²SCAN+rVV10": "1.2e-17, 9.8e-12, 5.2e-5, 2.8e-1", "PBEsol": "2.3e-24, 4.1e-17, 7.7e-9, 2.9e-4", "RPBE": "1.2e-15, 3.8e-10, 7.2e-4, 2.1e0", "fastest_over_slowest": "5.3e8, 9.3e6, 9.4e4, 7.3e3"}, "exchange with a surface atom": {"prefactor": "2.9e12, 2.9e12, 2.9e12, 2.9e12 (assumed to be that for hopping in any other direction, so these rates may be tenfold off or more)", "note": "The barrier is under 3 kT from 100 °C in RPBE, and from 250 °C in r²SCAN+rVV10 and PBEsol. The motion is then no longer by separate hops, and the rate is only a scale.", "r²SCAN+rVV10": "2.2e10, 5.9e10, 1.8e11, 3.3e11", "PBEsol": "2.7e10, 6.9e10, 2.0e11, 3.6e11", "RPBE": "9.5e10, 1.9e11, 4.1e11, 6.3e11", "fastest_over_slowest": "4.2, 3.2, 2.3, 1.9"}}, "routes_in_r²SCAN+rVV10": {"barrier for hopping, in any other direction": "The route runs across the close-packed rows. On the corrected potential the route has 1 move, of 3.6 Å, and advances by (0.0, -3.6) Å.", "barrier for exchange with a surface atom": "On the corrected potential the Cu atom that is pushed out ends 4.6 Å from where the adatom was, across the close-packed rows."}, "sites_and_saddles_in_r²SCAN+rVV10": {"lowest site": {"place": "a hollow of the trough", "nearest_neighbours_A": "1 Cu at 2.46, 2 Cu at 2.51, 2 Cu at 2.57", "height_over_the_clean_slab's_outermost_atom_A": 1.2, "most_displaced_atom_of_the_slab": "Cu, by 0.15 Å", "adatom's_Bader_charge_e": 0.3, "adatom's_Hirshfeld_moment_muB": 2.83, "cell's_moment_muB": 3.13, "change_in_the_work_function_eV": -0.19, "atoms_around_the_adatom_A": "W 0.00 0.00 0.00; Cu -0.15 0.00 -2.46; Cu 1.14 -1.90 -1.17; Cu 1.14 1.90 -1.17; Cu -1.39 -1.82 -1.16; Cu -1.39 1.82 -1.16; Cu 2.38 0.00 -2.22; Cu -2.70 0.00 -2.27"}, "saddle of the hop in the easiest direction, whose barrier isn't given": {"energy_over_the_lowest_site_eV": 0.125, "nearest_neighbours_A": "2 Cu at 2.44, 1 Cu at 2.45, 1 Cu at 2.63, 1 Cu at 2.64, 1 Cu at 2.88", "height_over_the_clean_slab's_outermost_atom_A": 0.99, "most_displaced_atom_of_the_slab": "Cu, by 0.73 Å", "adatom's_Bader_charge_e": 0.31, "adatom's_Hirshfeld_moment_muB": 2.57, "cell's_moment_muB": 2.87, "change_in_the_work_function_eV": -0.09, "adatom's_rough_share_of_the_motion_along_the_path": 0.31, "atoms_around_the_adatom_A": "W 0.00 0.00 0.00; Cu 0.52 2.28 -0.69; Cu -0.83 -0.23 -2.28; Cu 0.53 -2.18 -0.99; Cu 1.70 -0.18 -2.00; Cu -1.92 1.54 -0.94; Cu -1.97 -1.90 -0.91; Cu 2.94 1.64 -0.93; Cu 0.48 1.65 -3.32; Cu 3.02 -2.02 -0.96; Cu -3.36 -0.18 -2.09; Cu 0.48 -2.04 -3.41; Cu -0.86 3.48 -2.17"}, "saddle of the hop in another direction": {"energy_over_the_lowest_site_eV": 1.738, "place": "a short bridge, on a row", "nearest_neighbours_A": "2 Cu at 2.44", "height_over_the_clean_slab's_outermost_atom_A": 1.99, "most_displaced_atom_of_the_slab": "Cu, by 0.11 Å", "adatom's_Bader_charge_e": 0.22, "adatom's_Hirshfeld_moment_muB": 4.22, "cell's_moment_muB": 4.59, "change_in_the_work_function_eV": -0.35, "adatom's_rough_share_of_the_motion_along_the_path": 0.97, "atoms_around_the_adatom_A": "W 0.00 0.00 0.00; Cu -1.38 0.00 -2.01; Cu 1.38 0.00 -2.01; Cu 0.00 -1.79 -3.07; Cu 0.00 1.79 -3.07; Cu 1.28 -3.61 -1.98; Cu -1.28 -3.61 -1.98; Cu -1.28 3.61 -1.98; Cu 1.28 3.61 -1.98; Cu -3.85 0.00 -1.97; Cu 3.85 0.00 -1.98"}, "end of the exchange": {"energy_over_the_lowest_site_eV": -0.91, "nearest_neighbours_A": "1 Cu at 2.52, 1 Cu at 2.53, 1 Cu at 2.54, 2 Cu at 2.56, 1 Cu at 2.58, 1 Cu at 2.59, 1 Cu at 2.60", "height_over_the_clean_slab's_outermost_atom_A": 0.09, "most_displaced_atom_of_the_slab": "Cu, by 2.61 Å, with its neighbours 1 Cu at 2.37, 2 Cu at 2.44, 1 Cu at 2.53, 1 W at 2.54 Å", "place": "in the place of the atom that it pushed out", "adatom's_Bader_charge_e": 0.48, "adatom's_Hirshfeld_moment_muB": 1.73, "cell's_moment_muB": 2.24, "change_in_the_work_function_eV": -0.02, "atoms_around_the_adatom_A": "W 0.00 0.00 0.00; Cu 0.00 0.04 -2.52; Cu 1.31 -1.79 -1.21; Cu -1.49 -1.78 1.05; Cu -1.28 1.86 -1.20; Cu 1.29 1.86 -1.19; Cu -1.30 -1.80 -1.31; Cu 2.58 0.03 -0.08; Cu -2.60 0.10 -0.04; Cu -0.03 -3.54 -0.04; Cu 2.56 0.04 -2.50; Cu -2.57 0.05 -2.49; Cu 0.00 3.64 -0.08"}}, "clean_surface": {"work_function_eV": {"r²SCAN+rVV10": 4.48, "PBEsol": 4.52, "RPBE": 4.22}, "top_layer's_d_band_centre_from_the_Fermi_level_eV": {"r²SCAN+rVV10": {"Cu": -2.39}}}, "free_atom": {"moment_muB": {"r²SCAN+rVV10": 6.0, "PBEsol": 6.0, "RPBE": 6.0}, "note": "Each is that method's lowest state, while the real atom has 4 unpaired electrons (by ASE's table)."}, "notes_on_the_results": {"doubts": ["The search met a structure in which the atom has gone beneath the surface, or displaced or reacted with its atoms, and which is 0.91 eV lower in r²SCAN+rVV10. So any barriers are those of a metastable adatom. In r²SCAN+rVV10 that structure is the exchange's end.", "The methods give the adatom unlike spins at its lowest site, with 2.8 μB in r²SCAN+rVV10, 1.4 μB in PBEsol and 2.4 μB in RPBE."]}, "run_times": ["r²SCAN+rVV10 relaxation of a bulk metal in the DFT code (1 atoms): 8 s on 8 vCPUs (AMD EPYC).", "r²SCAN+rVV10 relaxation of a clean slab (84 atoms): 419 s on 16 vCPUs (AMD EPYC).", "search for sites and paths on the learned potential PET-MAD-S v1.6.0 (85 atoms): 571 s on 8 vCPUs (Intel Xeon).", "r²SCAN+rVV10 single points that steer the search in the DFT code, 5 runs (85 atoms): 16 to 20 s each on one H100.", "search for sites and paths on the learned potential PET-OMat-S v1.0.0, corrected to the DFT points so far, 3 runs (85 atoms): 177 to 351 s each on 8 vCPUs (AMD EPYC).", "r²SCAN+rVV10 points that settle a minimum, and its search for lower states, in the DFT code, 2 runs (85 atoms): 41 to 54 s each on one H100.", "r²SCAN+rVV10 points that settle a saddle, and its search for lower states, in the DFT code, 2 runs (85 atoms): 52 to 53 s each on one H100.", "r²SCAN+rVV10 single point of a clean slab, with the search for lower states, in the DFT code (84 atoms): 804 s on 16 vCPUs (AMD EPYC).", "r²SCAN+rVV10 states of a free atom in the DFT code (1 atoms): 31 s on 8 vCPUs (AMD EPYC).", "r²SCAN+rVV10 single points for the adatom's vibrations in the DFT code, 2 runs (85 atoms): 42 to 46 s each on one H100.", "PBEsol relaxation of a bulk metal in the DFT code (1 atoms): 7 s on 8 vCPUs (AMD EPYC).", "PBEsol relaxation of a clean slab, 2 runs (84 atoms): 74 to 905 s each on 16 vCPUs (Intel Xeon).", "PBEsol single point of a clean slab, with the search for lower states, in the DFT code (84 atoms): 479 s on 16 vCPUs (AMD EPYC).", "PBEsol states of a free atom in the DFT code (1 atoms): 13 s on 8 vCPUs (AMD EPYC).", "PBEsol points that settle a minimum, and its search for lower states, in the DFT code (85 atoms): 35 s on one H100.", "PBEsol points that settle a saddle, and its search for lower states, in the DFT code, 2 runs (85 atoms): 41 to 55 s each on one H100.", "RPBE relaxation of a bulk metal in the DFT code (1 atoms): 6 s on 8 vCPUs (AMD EPYC).", "RPBE relaxation of a clean slab, 2 runs (84 atoms): 24 to 613 s each on 16 vCPUs (Intel Xeon).", "RPBE single point of a clean slab, with the search for lower states, in the DFT code (84 atoms): 561 s on 16 vCPUs (Intel Xeon).", "RPBE states of a free atom in the DFT code (1 atoms): 13 s on 8 vCPUs (AMD EPYC).", "RPBE points that settle a minimum, and its search for lower states, in the DFT code (85 atoms): 47 s on one H100.", "RPBE points that settle a saddle, and its search for lower states, in the DFT code, 2 runs (85 atoms): 43 to 57 s each on one H100."]}